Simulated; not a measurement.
{"property": "capture of carriers at a defect's level", "host": "Hf₀.₅Zr₀.₅O₂ in hafnia's polar orthorhombic form, with Hf and Zr in alternate (001) planes", "formula": "HfZrO4", "space_group": "Pc", "defect": "F on a site of O next to Ta on a site of Hf", "symbol": "F_O–Ta_Hf", "level": "(-2/-3)", "lies_on": "site 3 of O's 4 kinds (2 Hf and 2 Zr at a mean 2.19 Å in the crystal)", "series": ["Capture at the levels of F_O–Ta_Hf in Hf₀.₅Zr₀.₅O₂ in hafnia's polar orthorhombic form, with Hf and Zr in alternate (001) planes", "Capture at the (-2/-3) level of F_O in Hf₀.₅Zr₀.₅O₂ in hafnia's polar orthorhombic form, with Hf and Zr in alternate (001) planes, alone and with a neighbouring defect", "Capture at the (-2/-3) level of Ta_Hf in Hf₀.₅Zr₀.₅O₂ in hafnia's polar orthorhombic form, with Hf and Zr in alternate (001) planes, alone and with a neighbouring defect"], "method": "Every value is calculated by DFT, and not measured, in our plane-wave PAW DFT code. Each is under its method's name: the screened hybrid HSE06; DD-r²SCAN, which is r²SCAN with a share of 1/ε∞ = 0.205 of unscreened exact exchange; the middle-range hybrid HISS; or plain r²SCAN, whose gap is too narrow. The cell has 144 sites, on r²SCAN's lattice, with one mean-value k-point and smooth cutoffs centred on 510 eV (HSE06 and HISS) and 570 eV (DD-r²SCAN and r²SCAN). Each charge's start came from a search of many sites, shapes and spins in r²SCAN and HSE06, on an earlier build. HSE06 relaxed those starts. To find two states that a downhill path joins, one charge's structure is then given the other charge and relaxed. Each method relaxed both states at those spins, and followed each along the line through the minima, with closed shells kept unpolarised. Lower electronic states were searched for at both minima's structures, and not at the other points. The points take a looser SCF tolerance than the default, which moved a test's energy by under 0.2 meV. Where the carrier leaves its orbital on the defect, the difference of the two curves is extended as a straight line. Levels have Kumagai and Oba's correction (Phys. Rev. B 89, 195205), and count from that method's own band edges. The ions beyond the cell are added, as a second vibration that a point charge displaces, to the relaxation energies, Huang–Rhys factors, light, barriers and cross-sections. Cross-sections follow Alkauskas, Yan and Van de Walle (Phys. Rev. B 90, 075202), on each method's anharmonic curves. All take HSE06's electron–phonon coupling with the bands within 26 meV of the edge, uncorrected for the cell's charge, and a point charge's Sommerfeld factor at HSE06's harmonic mean mass. That analysis is by our own code. There is no spin–orbit coupling, dispersion term, vibrational entropy or narrowing of the gap by vibrations.", "lab_check": {"result": "This kind missed most of the marks that were set before it was compared with measurements. Only its levels passed. The figures are HSE06's, mostly for Si, Ge and GaN, and no gate oxide or silicon nitride was checked.", "levels": "Passed in HSE06 and DD-r²SCAN, and missed in the other two. 55 of 57 were found, and missed by 0.13 eV on average (10% of the gap), and by up to 0.67. DD-r²SCAN's missed by 0.13, HISS's by 0.18 and r²SCAN's by 0.28. Differences within a host missed by 0.14 eV, which is 90% of their mean size, though those over 0.2 eV had the right sign in 93% of pairs. The only three in oxides (Ga₂O₃ and ZnO) were all about 0.4 eV too shallow (34 to 71% of their depth). HSE06's gaps of GaN and AlN are 8% too narrow, and the other hybrids' 5 to 16% too wide. Oxides' gaps may be further off.", "relaxation_energies": "Missed. 20 were too large by 0.17 eV on average (53% of the measured mean), as an offset and not a factor, and the other hybrids' were larger still. In GaN about 0.07 eV of that comes from how the measured ones are defined. Changes within a host were good to 28%, and those over 0.1 eV had the right sign in 96% of pairs. Ten phonon energies were 37% too low, largely as they leave out the ions beyond the cell.", "light": "Missed. All 16 energies were too low, by 0.45 eV on average (17%; DD-r²SCAN's missed by 12% and HISS's by 11%) and by up to 1.3 in ZnO, though changes over 0.2 eV within a host all had the right sign. Ten widths in GaN were within 11% on average, but their order was unreliable.", "cross_sections": "Missed badly. 30 of 44 got a value. The 16 that release under three times their relaxation energy were off by a median factor of 10, and by up to 10⁵. The other 14 were off by a median factor of about 6,000, and by up to 10¹⁰ or more, nearly all too low, as were all 7 at attractive centres.", "barriers": "Missed. The cross-sections' own had a value for only 11, which missed by 0.02 eV on average, or as much as their size. Of the 16 classical barriers on the curves, 8 were under 0.1 eV, and the rest were 0.12 to 2.3 eV. So a high barrier or a small cross-section here doesn't show that the real capture is slow."}, "known_error": "A random sample, of 69 levels of 25 defects, was repeated in HSE06 in a cell about twice as large, at one k-point. In gaps over 2 eV the levels moved by 0.3% of the gap on average, the relaxation energies by 1.5% of their mean and the barriers by 5% of theirs. In narrower gaps those were 1.3%, 7% and 27%, the last mostly in a few cases. Cross-sections typically moved under twofold, but at worst by over 10⁵ (in Ge). By the later, fuller set of those repeats, about one in nine distances between the minima, and one in seven Huang–Rhys factors, moved by 10% or more. Searching 26 crossings in all coordinates changed their barriers by about 20% of their mean, and lowered 5 by over 0.1 eV. In a small cell, VASP's HSE06 repeated 172 sums of the two relaxation energies to 0.3% of their mean in the wider gaps, and to 0.5% in the narrower. In one more it ended in another electronic state, and was 55% higher. A barrier that rests on an extended curve is rough. Searching 61 defects again, with three times the random moves, found a lower state at 7 of their 183 stable charges (4%).", "definitions": "Q is the mass-weighted distance along the straight line from the higher charge's minimum (x = 0) to the lower's (x = 1). A charge's relaxation energy is its energy at the other's structure above its own minimum. Its phonon energy is from the cell's curvature along Q about that minimum, and its Huang–Rhys factor counts the phonons in its relaxation. A barrier on the curves is the least classical energy at which the two states meet, with the carrier at its band's edge. Tunnelling or a crossing off the line can make a real activation energy far lower, and a repulsive centre's field adds to it. Marcus's is (released − λ)²/4λ, for the mean relaxation energy λ, where the two are within twofold. A capture is inverted if it releases more than the final charge's relaxation energy. Light's energies are vertical ones, between the level and that band's edge. They're given where they lie in the gap and both charges keep the carrier on the defect, and don't show that it glows. A width is at half height, for a Gaussian. It takes one vibration along the line for all those in the cell, and so is narrower than they would give wherever soft and stiff ones both take part. A cross-section is for direct capture by many phonons alone, into one final structure, and is the coefficient over √(3kT/m), with the density-of-states mass. It leaves out capture through excited or hydrogen-like states, other vibrations, Auger capture and light, so a real one can be far larger. The carrier is taken to be in its band, though many oxides trap holes by themselves. A host's atom between the sites, with an empty site beside it, has sometimes just swung aside by about 1 Å, with its bonds whole. A small v is a vacancy.", "notes_with_values_in_HSE06_unless_they_name_another_method": ["In this host HSE06 traps a hole with no defect, about 0.35 eV from its band's edge. So a defect binds one only by as much as its level is deeper than that.", "Some of these results are doubtful; see the notes after them."], "band_gap_eV": {"HSE06": 5.62, "DD-r²SCAN": 6.33, "HISS": 6.49, "r²SCAN": 4.47}, "level_above_valence_band_eV": {"HSE06": 5.46, "DD-r²SCAN": 5.83, "HISS": 6.18, "r²SCAN": 4.58}, "distance_between_the_minima_u½Å": {"HSE06": 2.95, "DD-r²SCAN": 2.92, "HISS": 3.07, "r²SCAN": 2.44}, "longest_move_of_an_atom_Å": {"HSE06": 0.3, "DD-r²SCAN": 0.28, "HISS": 0.3, "r²SCAN": 0.24}, "part_of_each_relaxation_energy_from_ions_beyond_the_cell_eV": 0.29, "states": [{"charge": -2, "net_spin_μB": 0, "structure_in_HSE06": "One F lies 0.30 Å from a 4-fold site of O, with 2 Zr at 2.15 to 2.35 Å, 1 Hf at 2.20 Å and 6 O at 2.46 to 2.77 Å. One Ta lies 0.76 Å from a 7-fold site of Hf, with 6 O at 2.02 to 2.61 Å and 1 Zr at 2.93 Å. Those two atoms are 3.08 Å apart. Of the host's other atoms, these have drawn together: O–Hf from 3.44 to 2.46 Å.", "relaxation_energy_eV": {"HSE06": 0.78, "DD-r²SCAN": 0.84, "HISS": 0.88, "r²SCAN": 0.63}, "phonon_energy_meV": {"HSE06": 22, "DD-r²SCAN": 23, "HISS": 23, "r²SCAN": 22}, "Huang_Rhys_factor": {"HSE06": 26.0, "DD-r²SCAN": 27.0, "HISS": 29.0, "r²SCAN": 19.0}}, {"charge": -3, "net_spin_μB": 1, "structure_in_HSE06": "One F lies on a 4-fold site of O, with 2 Zr at 2.16 to 2.37 Å, 1 Hf at 2.22 Å and 6 O at 2.47 to 2.78 Å. One Ta lies 0.74 Å from a 7-fold site of Hf, with 5 O at 2.07 to 2.30 Å and 1 Hf at 2.91 Å. Those two atoms are 2.95 Å apart. Of the host's other atoms, these have drawn together: O–Hf from 3.44 to 2.49 Å.", "relaxation_is_a_rough_one_from_an_extended_curve_in": "HSE06, DD-r²SCAN, HISS and r²SCAN", "relaxation_energy_eV": {"HSE06": 0.76, "DD-r²SCAN": 0.77, "HISS": 0.86, "r²SCAN": 0.6}, "phonon_energy_meV": {"HSE06": 23, "DD-r²SCAN": 25, "HISS": 25, "r²SCAN": 21}, "Huang_Rhys_factor": {"HSE06": 23.0, "DD-r²SCAN": 23.0, "HISS": 26.0, "r²SCAN": 19.0}}], "electron_capture": {"reaction": "F_O–Ta_Hf(-2) + e⁻ → F_O–Ta_Hf(-3)", "centre": "repulsive", "energy_released_eV": {"HSE06": 0.16, "DD-r²SCAN": 0.5, "HISS": 0.32, "r²SCAN": -0.11}, "barrier_rests_on_an_extended_curve_in": "HSE06, DD-r²SCAN and r²SCAN", "barrier_on_the_curves_eV": {"DD-r²SCAN": 0.03}, "Marcus's_barrier_eV": {"HSE06": 0.12, "DD-r²SCAN": 0.03, "HISS": 0.09, "r²SCAN": 0.21}, "absorbed_light_that_frees_the_carrier_eV": {"HSE06": 0.94, "DD-r²SCAN": 1.34, "HISS": 1.2, "r²SCAN": 0.52}, "direct_multiphonon_cross_section_at_300_K_cm²": {"HSE06": 4.7e-20, "DD-r²SCAN": 2.2e-18, "HISS": 1.3e-19, "r²SCAN": 5e-22}, "its_range_among_the_hybrids_in_decades": 1.7, "in_HSE06": {"coupling_eV_per_u½Å": 0.023, "coupling_taken_at": "F_O–Ta_Hf(-3)", "Sommerfeld_factor_at_300_K": 0.0004, "coefficient_at_300_K_cm³_per_s": 4.1e-13, "cross_section_cm²": {"150 K": 5.7e-22, "450 K": 3.6e-19}, "its_activation_energy_near_300_K_eV": 0.14}}, "hole_capture": {"reaction": "F_O–Ta_Hf(-3) + h⁺ → F_O–Ta_Hf(-2)", "centre": "attractive", "energy_released_eV": {"HSE06": 5.46, "DD-r²SCAN": 5.83, "HISS": 6.18, "r²SCAN": 4.58}, "barrier_on_the_curves_eV": {"HSE06": "over 2.5", "DD-r²SCAN": "over 2.5", "HISS": "over 2.5", "r²SCAN": "over 2.5"}, "Marcus's_barrier_eV": {"HSE06": "over 2.5", "DD-r²SCAN": "over 2.5", "HISS": "over 2.5", "r²SCAN": "over 2.5"}, "emitted_light_eV": {"HSE06": 4.67, "DD-r²SCAN": 4.99, "HISS": 5.3, "r²SCAN": 3.94}, "its_width_at_0_K_eV": {"HSE06": 0.44, "DD-r²SCAN": 0.45, "HISS": 0.45, "r²SCAN": 0.42}, "doubts_on_the_cross_section": "In HSE06 the capture releases over three times its relaxation energy, where one vibration gives far too little, and other routes usually take over. An attractive centre often captures much faster through its hydrogen-like states.", "direct_multiphonon_cross_section_at_300_K_cm²": {"HSE06": "under 1e-24", "DD-r²SCAN": "under 1e-24", "HISS": "under 1e-24", "r²SCAN": "under 1e-24"}, "in_HSE06": {"coupling_eV_per_u½Å": 0.0094, "coupling_taken_at": "F_O–Ta_Hf(-3)", "Sommerfeld_factor_at_300_K": 27.0}}, "agreement_between_methods": {"the_level_lies": {"in the gap's upper half": "HSE06, DD-r²SCAN and HISS", "outside the gap": "r²SCAN"}, "the_lower_barrier_on_the_curves_is": {"the electron's": "HSE06, DD-r²SCAN, HISS and r²SCAN"}, "the_electron's_capture_is": {"not inverted": "HSE06, DD-r²SCAN, HISS and r²SCAN"}, "the_hole's_capture_is": {"inverted": "HSE06, DD-r²SCAN, HISS and r²SCAN"}, "range_of_λ_among_the_hybrids_as_percent_of_its_mean": 13}, "atoms_in_HSE06": {"orbital_that_takes_the_carrier": "By Löwdin's projections at x = 0.5 and one k-point, which can make like atoms differ, it has 42% on Ta1 (mostly d), 9% on Zr3 (mostly d), 9% on Hf2 (mostly d) and 8% on Zr2 (mostly d), and 6% on the half of the atoms that is furthest from the defect.", "bonds_and_near_distances_that_change_most_Å_from_-2_to_-3": ["O8–Ta1 2.614 → 3.041", "Hf2–Ta1 3.023 → 2.911", "O4–Ta1 2.201 → 2.303", "Zr6–O2 3.021 → 2.922", "Zr5–O5 2.252 → 2.175", "Zr2–O2 2.062 → 2.002"], "columns": "atom | place at x = 0, in Å from the defect's middle | move to x = 1, in Å | moments at x = 0 and 1, in μB | Bader charges likewise", "nearest_atoms": ["F1 | 0.55 1.08 -0.95 | -0.02 -0.04 0.01 | 0.00 0.00 | -0.82 -0.83", "Ta1 | -0.55 -1.08 0.95 | 0.14 0.02 -0.04 | 0.00 0.53 | 1.71 1.43", "O1 | -1.57 -2.19 -0.40 | -0.02 0.04 -0.01 | 0.00 0.02 | -1.36 -1.38", "O2 | 0.89 -1.46 -0.47 | 0.06 -0.07 -0.11 | 0.00 0.03 | -1.36 -1.36", "O3 | -0.38 -1.16 3.03 | 0.02 0.02 -0.04 | 0.00 0.01 | -1.35 -1.36", "Zr1 | -1.05 1.85 -2.16 | 0.00 0.00 -0.01 | 0.00 0.00 | 2.75 2.74", "O4 | -2.01 0.42 1.64 | -0.07 -0.06 -0.01 | 0.00 0.01 | -1.37 -1.38", "Hf1 | 2.05 1.84 0.47 | 0.00 -0.01 0.00 | 0.00 0.01 | 2.79 2.78", "O5 | 0.59 0.75 1.59 | -0.01 0.07 0.03 | 0.00 0.02 | -1.39 -1.39", "Zr2 | 1.67 -0.59 -2.17 | 0.01 -0.01 -0.03 | 0.00 0.04 | 2.73 2.70", "O6 | 0.63 0.79 -3.39 | -0.01 0.01 -0.01 | 0.00 0.00 | -1.39 -1.40", "O7 | 3.01 0.46 -0.85 | 0.00 0.00 0.00 | 0.00 0.00 | -1.40 -1.40", "O8 | -2.63 -2.15 2.12 | -0.18 -0.14 0.19 | 0.00 0.03 | -1.38 -1.38", "O9 | 1.17 3.54 -0.25 | -0.01 -0.01 0.00 | 0.00 0.00 | -1.38 -1.38", "Zr3 | -0.87 -3.19 2.95 | -0.03 0.04 -0.02 | 0.00 0.08 | 2.44 2.38", "Zr4 | 1.62 -0.56 2.99 | 0.02 0.00 0.00 | 0.00 0.03 | 2.49 2.42", "Hf2 | 1.80 -2.97 0.67 | -0.01 0.01 0.03 | 0.00 0.07 | 2.46 2.35", "Zr5 | -0.94 1.75 2.90 | -0.01 -0.04 -0.02 | 0.00 0.01 | 2.73 2.72", "Zr6 | -0.93 -3.22 -2.12 | 0.01 0.03 0.03 | 0.00 0.01 | 2.73 2.72"]}, "curves_in_HSE06": {"columns": "x | Q in u½Å | the cell's energy in eV above its own minimum, of F_O–Ta_Hf(-2) | of F_O–Ta_Hf(-3). Brackets mark a point that the curve leaves out, as one charge's electrons are changing their state there or before it, and a dash one that wasn't obtained.", "points": ["-1.81 | -5.33 | 2.689 | –", "-1.45 | -4.28 | 1.479 | –", "-1.04 | -3.07 | 0.656 | (1.045)", "-0.53 | -1.57 | 0.152 | (0.550)", "0.00 | 0.00 | 0.000 | (0.338)", "0.25 | 0.74 | 0.031 | (0.241)", "0.50 | 1.47 | 0.123 | 0.124", "0.75 | 2.21 | 0.277 | 0.034", "1.00 | 2.95 | 0.497 | 0.000", "1.51 | 4.46 | 1.169 | 0.164", "1.98 | 5.83 | 2.045 | 0.612", "2.46 | 7.25 | 3.256 | 1.407", "2.96 | 8.74 | 4.855 | 2.604"]}, "host_crystal": {"primitive_cell_Å": ["0.0000 5.0511 0.0000", "-0.0077 0.0000 5.0781", "5.2654 0.0000 -0.0080"], "supercell_matrix": [[-2, 1, -1], [1, -2, -1], [-1, -2, 1]], "nearest_image_Å": 12.5, "means_over_directions_in_r²SCAN": {"optical_permittivity": 4.88, "static_permittivity": 23.6, "mean_longitudinal_optical_phonon_meV": 83}, "masses_of_one_band_and_valley_in_HSE06": {"electron": {"density_of_states": 1.8, "harmonic_mean": 1.8}, "hole": {"density_of_states": 2.5, "harmonic_mean": 1.7}}}, "notes_on_the_results": {"notes_with_values_in_HSE06_unless_they_name_another_method": ["F_O–Ta_Hf(-3) is never the lowest charge (a negative U), by at least 0.01 eV: -2 and -6 are equal at 5.46 eV from the valence band's edge.", "In r²SCAN the level lies outside the gap, so one of the two charges would give up its carrier to a band.", "With no defect, this host traps electrons in HSE06, and this level is little deeper than that, if at all. "]}, "run_times": ["HSE06 relaxation and search for lower electronic states in our DFT code, 3 runs (144 atoms): 37 to 51 s each on one H100.", "HSE06 in our DFT code: both charges' relaxations, the points of both curves, and the searches for lower electronic states (144 atoms): 250 s on one H100.", "HSE06 relaxation of the perfect supercell, and band edges in the primitive cell, in our DFT code (144 atoms): 24 s on one H200.", "HSE06 electron–phonon couplings with the band edges in our DFT code (144 atoms): 107 s on one H100.", "DD-r²SCAN in our DFT code: both charges' relaxations, the points of both curves, and the searches for lower electronic states (144 atoms): 340 s on one H100.", "DD-r²SCAN relaxation of the perfect supercell, and band edges in the primitive cell, in our DFT code (144 atoms): 31 s on one H200.", "HISS in our DFT code: both charges' relaxations, the points of both curves, and the searches for lower electronic states (144 atoms): 333 s on one H100.", "HISS relaxation of the perfect supercell, and band edges in the primitive cell, in our DFT code (144 atoms): 34 s on one H200.", "r²SCAN in our DFT code: both charges' relaxations, the points of both curves, and the searches for lower electronic states (144 atoms): 1,200 s on 32 vCPUs (Intel Xeon 6975P-C).", "r²SCAN relaxation of the perfect supercell, and band edges in the primitive cell, in our DFT code (144 atoms): 30 s on 32 vCPUs (AMD EPYC)."]}